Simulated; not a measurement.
{"formula": "La5P4S", "space_group": "Immm", "property": "electron–phonon coupling and superconductivity", "method": {"name": "Harmonic phonons and their coupling to the electrons by linear response in r²SCAN, without spin–orbit coupling, and then the isotropic Eliashberg equations, with an assumed μ* of 0.13, the conventional value (arXiv:cond-mat/9604124), which we take at the phonons' root mean square energy", "program": "dft", "known_error": "In our tests on 39 superconductors it gave 0.3 to 5.5 times the measured transition temperature, and typically 1.3 times, on 20 its λ was typically 1.5 times the value inferred from experiment, and a few metals that hardly superconduct, or don't, got transitions of up to 12 K."}, "notes": ["The mesh of phonons stands for a supercell 13 Å wide. The electrons' smearing of 0.4 eV, with which the phonons were calculated, can hide a weak charge-density wave. For the sums over the Fermi surface, the phonons and their coupling were interpolated onto a much denser mesh.", "A transition temperature of zero means that none was found down to 0.1 K."], "caution": "Some of these results are doubtful; see the notes after them.", "values": {"electron_phonon_coupling_lambda": 0.17, "lambda_by_the_element_that_moves": {"La": 0.07, "P": 0.08, "S": 0.01}, "three_lowest_branches_share_of_lambda_percent": 5, "most_strongly_coupled_share_of_the_zone_that_gives_half_of_lambda_percent": 39, "superconducting_temperature_K": 0.0, "superconducting_temperature_at_other_mu_star_K": {"0.10": 0, "0.16": 0}, "superconducting_temperature_anisotropic_K": 0.0, "sommerfeld_coefficient_with_phonon_enhancement_mJ_per_K2_per_mol_of_formula_units": 5.9, "states_of_both_spins_at_fermi_level_per_eV_per_atom": 0.22, "plasma_energy_eV": 3.0, "root_mean_square_fermi_speed_1e6_m_per_s": 0.65, "coupling_weighted_logarithmic_mean_phonon_energy_meV": 20, "coupling_weighted_root_mean_square_phonon_energy_meV": 23, "lambda_times_mean_square_phonon_energy_meV2": 93, "phonon_energy_below_which_half_of_lambda_lies_meV": 26, "highest_phonon_energy_meV": 35}, "structure": {"cell": {"a": 4.254, "b": 6.009, "c": 21.259}, "sites": [["La", "2a", 0, 0, 0], ["La", "4i", 0, 0, 0.2001], ["La", "4i", 0, 0, 0.3977], ["P", "4j", 0.5, 0, 0.0985], ["P", "4j", 0.5, 0, 0.3013], ["S", "2d", 0.5, 0, 0.5]], "relaxed_in": "r²SCAN+rVV10", "starting_structure": "a calculated one from the Alexandria database"}, "ground_state": {"method": "r²SCAN+rVV10", "program": "dft", "energy_above_hull_meV_per_atom": 4, "magnetic_order": "none"}, "notes_on_the_results": {"notes": ["The values aren't for the structure given, but for the one to which it relaxes again in r²SCAN without dispersion forces, where its volume is 1.1% larger.", "With an eighth of the points on the mesh for the Fermi surface, λ comes out within 1%. The full mesh's density of states is within 3% of the converged one. The phonons' own mesh wasn't refined. The phonons were calculated directly at none of the wavevectors that would double the primitive cell, so an instability there could be missed."]}, "run_times": {"this_property": ["r²SCAN single point, 2 runs (10 atoms): 6 s (36 k-points) and 26 s (336 k-points) on 4 vCPUs (Intel Xeon).", "r²SCAN relaxation (10 atoms, 200 k-points, 5 steps): 20 s on 16 vCPUs (Intel Xeon).", "r²SCAN DFPT electron–phonon coupling with its ground state, Boltzmann resistivity and Eliashberg equations (10 atoms, 243 k-points, 9-point q-mesh, 4,608-point fine k- and q-mesh): 46 min on 60 vCPUs (Intel Xeon).", "Together these used 46 vCPU-hours."]}}